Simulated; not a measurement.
{"formula": "K2MoF6", "space_group": "P-3m1", "property": "magnetic ordering temperature, exchange couplings and magnons", "method": {"name": "r²SCAN+U (U = 2.7 eV on Mo) fit to collinear orders' energies, with a classical Monte Carlo", "program": "The DFT code and UppASD 6.0.2", "known_error": "On oxides and fluorides with a U it was mostly too low, and came within a quarter of the measured ordering temperature for 7 of 9 in our first test but only 1 of 11 in a second, where it gave 0.1 to 2 times the measured one, and it was far too high for a ferromagnetic iodide."}, "notes": ["These values belong to the calculated collinear order, which may well not be the real one, and another order would have others.", "The couplings are from the energies of collinear orders, with the relaxed crystal held. 14 runs were made, in cells of up to 36 atoms. The k-meshes have 18 to 36 points.", "The model leaves out anisotropy, which can hold a collinear order against a small gain.", "The Curie–Weiss temperature is much rougher than an ordering temperature, and can have the wrong sign where couplings compete.", "A coupling's neighbours are the number of such pairs that an atom of its first site has, on average.", "With the same couplings, quantum spins S would have mean-field and Curie–Weiss temperatures (S + 1)/S times as large as these classical ones.", "With a U the couplings and magnons may still be too strong. Classical spins order too low, which can hide that in the temperature.", "The remaining notes are on the crystal's structure and ground state.", "The gap in r²SCAN+U may be too narrow, but a U on Mo or W can also open a gap in a crystal that is really a metal.", "r²SCAN+U can choose the wrong magnetic order, or give one to a crystal that really has none."], "caution": "Some of these results are doubtful; see the notes after them.", "values": {"curie_temperature_K": null, "mean_field_temperature_K": null, "curie_weiss_temperature_K": -1.3, "model_keeps_the_order": false, "magnon_bandwidth_meV": null, "mean_spins_with_what_they_induce_μB": {"Mo": 2.0}, "chief_couplings": [{"pair": "Mo–Mo", "distance_Å": 4.65, "neighbours": 2, "J_meV": 0.0}, {"pair": "Mo–Mo", "distance_Å": 5.8, "neighbours": 6, "J_meV": -0.05}, {"pair": "Mo–Mo", "distance_Å": 7.44, "neighbours": 12, "J_meV": 0.0}]}, "structure": {"cell": {"a": 5.803, "c": 4.653}, "sites": [["K", "2d", "1/3", "2/3", 0.3002], ["Mo", "1a", 0, 0, 0], ["F", "6i", 0.1621, 0.8379, 0.7641]], "relaxed_in": "r²SCAN+U (U = 2.7 eV on Mo)", "starting_structure": "a calculated one, made by putting other elements into a structure from the Materials Project or the Crystallography Open Database and relaxing it with the learned potential PET-OMat"}, "ground_state": {"method": "r²SCAN+U", "program": "dft", "energy_above_hull_meV_per_atom": 0, "magnetic_order": "ferromagnetic", "kind_of_order_is_decided_in_this_method": false}, "notes_on_the_results": {"notes": ["They are fitted to E = −Σ J e·e over pairs of unit vectors, so a positive J favours parallel spins. There are 4 couplings, out to 9.3 Å, which take in those of longer bonds. Of the couplings, 1 is too small to tell from none, and taken as none. The fit misses the energies by 0.00 meV per spin, where those energies span 0.22 meV per spin. One of the orders lies 0.22 meV per spin below the calculated order.", "All of one atom's couplings add up to: Mo −0.33 meV.", "Cooled in UppASD, the model ends in a spiral with a period of about 8.7 Å, 0.25 meV per spin below this order. In that state the Mo–Mo pairs at 5.80 Å that are parallel in this order have a mean cosine of −0.50, and the Mo–Mo pairs at 7.44 Å that are parallel in this order have a mean cosine of −0.50.", "In a classical Monte Carlo (UppASD) the cooled state orders at 0.30 K, against 0.68 K in mean field. Since that state isn't the collinear order that was calculated, neither of its temperatures is given as a value.", "The remaining notes are on the crystal's structure and ground state.", "The magnetic order is undecided, since the lowest states are too close to rank with confidence.", "The gap depends on the order: in r²SCAN+U and on the same k-points, another state, with opposed spins and no net moment, has a gap that is 0.08 eV wider."]}, "run_times": {"this_property": ["r²SCAN+U single point, 6 runs (18 atoms, 36 k-points, spin-polarised): 5 to 12 s each on 4 vCPUs (AMD EPYC), summing to 56 s.", "r²SCAN+U single point, 8 runs (36 atoms, spin-polarised): from 6 s (36 k-points) to 24 s (18 k-points) on 16 vCPUs, summing to 1.8 min.", "UppASD, classical Heisenberg Monte Carlo temperature scan with the model's ground state (1 spin and 10 couplings per cell, supercells of some thousands of spins): 18 s on 16 vCPUs (AMD EPYC).", "Together these used 38 vCPU-minutes."]}}